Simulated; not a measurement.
{"formula": "Zr2N2S", "space_group": "P-3m1", "property": "surface energy and band edges", "of": {"face": "(1 0 -1 0)", "termination": "half a plane of S, with ZrN at 1.04 Å beneath it as cut"}, "method": {"name": "r²SCAN on a slab, with HSE06 for the band edges that are marked so", "program": "dft", "known_error": "In our tests on ten faces, ionisation energies were on average 0.4 eV off in HSE06 and 0.8 in r²SCAN, and up to 1.1 and 1.7 too low (MgO), and seven faces' affinities 0.3 and 0.4 eV off on average, and up to 0.9 and 1.2; the surface energy is untested."}, "notes": ["The cut leaves half of one plane on each side, and a face that ends in a whole plane can have very different values.", "The cut breaks 12.9 Zr–S (2.83 Å) and 8.6 Zr–N (2.14 Å) bonds per nm², for the two new faces together.", "The slab is bare and stoichiometric. A learned potential (PET-OMat) chose its cut and starting positions, from which r²SCAN relaxed it, with its middle held. A reconstruction may have been missed.", "The remaining notes are on the crystal's structure and ground state.", "A real form can lie above another if it is made at high pressure or temperature. DFT can also misrank two forms, as r²SCAN puts rutile above anatase, and hcp Co above bcc."], "structure": {"cell": {"a": 3.618, "c": 6.439}, "sites": [["Zr", "2d", "1/3", "2/3", 0.296], ["N", "2d", "1/3", "2/3", 0.6342], ["S", "1a", 0, 0, 0]], "relaxed_in": "r²SCAN", "starting_structure": "a measured one from the Crystallography Open Database", "slab": {"atoms": 70, "thickness_A": 21.9, "surface_cell": {"a": 7.24, "b": 7.39, "gamma": 60.7}}}, "values": {"surface_energy_J_per_m2": 1.5, "ionisation_energy_eV": 5.71, "electron_affinity_eV": 4.82, "ionisation_energy_hse06_eV": 6.07, "electron_affinity_hse06_eV": 4.65, "gap_at_face_eV": 0.89, "tensile_surface_stress_averaged_over_directions_N_per_m": 0.3, "outer_atoms_move_out_from_slab_middle_A": {"S": 0.41}}, "ground_state": {"method": "r²SCAN", "program": "dft", "energy_above_hull_meV_per_atom": 11, "magnetic_order": "none"}, "notes_on_the_results": {"notes": ["The remaining notes are on the crystal's structure and ground state.", "The crystal lies 11 meV per atom above another structure of this formula, a measured one (COD 4124514) in space group P6_3/mmc.", "At its size, the gap in r²SCAN is typically 20 to 40% too narrow, by our tests, and can be under half the real one."]}, "run_times": {"this_property": ["The learned potential PET-OMat, first guess at the structure, which DFT may not use (5 atoms): 9 s on 4 vCPUs (AMD EPYC).", "The learned potential PET-OMat, screening and relaxations of candidate slabs, 3 runs (at most 128 atoms): from 23 s (1 face) to 2.4 min (13 faces) on 16 vCPUs (AMD EPYC), summing to 3.2 min.", "r²SCAN relaxation in a fixed cell, 2 runs (15 k-points, cell with vacuum): 20 s (20 atoms, 7 steps) and 81 s (30 atoms, 6 steps) on 4 vCPUs (Intel Xeon 6975P-C).", "r²SCAN relaxation in a fixed cell, 4 runs (cell with vacuum): from 13 s (30 atoms, 15 k-points, 4 steps) to 60 s (50 atoms, 9 k-points, 8 steps) on 16 vCPUs (Intel Xeon), summing to 2.4 min.", "r²SCAN single point, 7 runs: from 9 s (10 atoms, 72 k-points) to 55 s (30 atoms, 18 k-points, cell with vacuum) on 4 vCPUs, summing to 2.7 min.", "r²SCAN single point, 5 runs (cell with vacuum): from 14 s (30 atoms, 24 k-points) to 34 s (40 atoms, 18 k-points) on 16 vCPUs (Intel Xeon), summing to 1.7 min.", "r²SCAN single point with band energies, 3 runs (cell with vacuum): from 29 s (40 atoms, 18 k-points, bands at 32 k-points) to 73 s (70 atoms, 9 k-points, bands at 20 k-points) on 16 vCPUs (Intel Xeon), summing to 2.2 min.", "r²SCAN single point with band energies, 2 runs (5 atoms, bands at 1 k-point): 4 s (243 k-points) and 4 s (144 k-points) on 4 vCPUs (AMD EPYC).", "HSE06 single point (5 atoms, 243 k-points): 8 s on 16 vCPUs (AMD EPYC).", "HSE06 single point, 3 runs (cell with vacuum): from 22 s (20 atoms, 8 k-points) to 67 s (30 atoms, 8 k-points) on 16 vCPUs (Intel Xeon), summing to 2.5 min.", "Together these used 3.6 vCPU-hours.", "These runs were for 3 cuts of its faces together."]}}